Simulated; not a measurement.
{"formula": "SrCaCuO2Br2", "space_group": "I4mm", "property": "magnetic ground state among collinear orders", "method": {"name": "r²SCAN+U+rVV10 (U = 3 eV on Cu)", "program": "dft", "known_error": "It can choose the wrong order, or give one to a crystal that really has none, and on three antiferromagnets of divalent Cu in our tests, r²SCAN with a U made the strongest coupling 1.3 to 1.9 times the measured one. Its competing phases and elements may have used any of our builds. Put on one zero, their energies agreed within 0.13 meV per atom in nine of ten, but about one magnetic run in fifty ended in another state."}, "notes": ["The moments are spins alone, and a site's is that within a sphere whose radius is about 0.4 of its atom's shortest bond.", "In our tests on ten oxides and oxychlorides of divalent Cu, the gap in r²SCAN with a U missed measured ones by 0.4 eV on average, and was from 1.0 too narrow to 0.4 too wide."], "caution": "Some of these results are doubtful; see the notes after them.", "structure": {"cell": {"a": 3.916, "c": 17.185}, "sites": [["Sr", "2a", 0, 0, 0], ["Ca", "2a", 0, 0, 0.186], ["Cu", "2a", 0, 0, 0.6006], ["O", "4b", 0, 0.5, 0.0998], ["Br", "2a", 0, 0, 0.4183], ["Br", "2a", 0, 0, 0.7682]], "relaxed_in": "r²SCAN+U+rVV10 (U = 3 eV on Cu)", "starting_structure": "a calculated one from the Open Quantum Materials Database"}, "values": {"magnetic_order": "antiferromagnetic", "kind_of_order_is_decided_in_this_method": true, "net_moment_μB_per_formula_unit": 0.0, "site_moments_μB": {"Cu": [0.59, -0.59]}, "list_of_orders": [{"order": "the ground state's order (spins opposed in all of the Cu–Cu pairs at 3.92 Å and half at 9.01 Å)", "energy_meV_per_magnetic_atom": -171}, {"order": "spins opposed in half of the Cu–Cu pairs at 3.92 Å and half at 9.01 Å", "energy_meV_per_magnetic_atom": -78}, {"order": "spins opposed in none of the Cu–Cu pairs at 3.92 Å and all at 9.01 Å", "energy_meV_per_magnetic_atom": 0.0}, {"order": "parallel spins", "energy_meV_per_magnetic_atom": 0}]}, "ground_state": {"method": "r²SCAN+U+rVV10", "program": "dft", "energy_above_hull_meV_per_atom": 3}, "notes_on_the_results": {"notes": ["By their coarse meshes of k-points, the list's energies can be several meV off.", "Spins are opposed in all of the Cu–Cu pairs at 3.92 Å and in none at 5.54 Å. The spins form alternating (110) layers, 2.8 Å apart. The pairs that O bridges at over 140° are Cu–O–Cu at 3.92 Å (179°), all opposed.", "This is the lowest state found from five collinear starts. The list's distances and energies, per Cu, are from rougher runs with fewer k-points, on the structure relaxed from parallel spins. With the two compared states relaxed and with the full k-points, this state lies 173 meV per Cu below parallel spins. The list leaves out the state without moments, which lies at +54. In the list, the states at 0.0 and 0 are metals.", "The electrons with a U may settle in several states, and this is the lowest that a search found in this cell."]}}